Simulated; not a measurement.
{"formula": "SrZnAsO", "space_group": "P-3m1", "property": "lattice thermal conductivity", "of": {"temperature_K": 600}, "method": {"name": "the phonons' Boltzmann equation with three-phonon, four-phonon and isotope scattering, and wave-like tunnelling between branches, on forces from r²SCAN", "program": "The DFT code, phono3py 4.13 and FourPhonon 1.3, with our own scripts for the force constants", "known_error": "In our test of r²SCAN near 300 K on 7 crystals with such strongly damped phonons, it was typically a factor of 1.4 from the measured value, and mostly too low."}, "notes": ["The crystal is taken as perfectly ordered, and any mixing of its elements on one kind of site, as in a solid solution, would usually lower the conductivity, and greatly if their masses differ widely.", "The conductivity is a mean over directions, for the perfect lattice as it is at 0 K, whether or not that survives to this temperature.", "The force constants were fitted to the forces in 108 randomly displaced supercells, with Born charges found by perturbation theory with r²SCAN.", "The strongest bonds set the cubic forces' share, which says little of a loosely held atom.", "The carriers' medians are weighted by the heat that each mode carries, and that of the free path needn't be the product of the other two. These medians follow whichever modes still carry the heat, so more scattering can raise them.", "Branches are counted from the lowest at each wavevector.", "The phonons' mesh has 1,125 wavevectors, and a listed mode's share of the heat is that of all its equivalent wavevectors together. The modes nearest Γ also stand for the longer waves that the mesh misses, so their shares, and those of the lowest frequencies, depend on the mesh.", "Tunnelling between branches is in the conductivity, and is left out of the shares of the heat and of the medians.", "Wavevectors q are in the reciprocal axes of the conventional cell.", "The remaining notes are on the crystal's structure and ground state.", "The gap of an oxide of Zn, Cd, In or tetravalent Sn in r²SCAN is often half the real one."], "caution": "Some of these results are doubtful; see the notes after them.", "structure": {"cell": {"a": 4.259, "c": 10.001}, "sites": [["Sr", "2d", "1/3", "2/3", 0.1316], ["Zn", "2d", "1/3", "2/3", 0.6728], ["As", "2c", 0, 0, 0.3779], ["O", "2d", "1/3", "2/3", 0.8837]], "relaxed_in": "r²SCAN", "starting_structure": "a calculated one from the Alexandria database"}, "values": {"conductivity_W_per_m_K": 4.0, "conductivity_by_axis_W_per_m_K": {"a": 4.5, "b": 4.5, "c": 2.9}, "isotopically_pure_conductivity_W_per_m_K": 4.0, "conductivity_in_100_nm_grains_W_per_m_K": 2.7, "conductivity_by_axis_within_one_100_nm_grain_W_per_m_K": {"a": 3.2, "b": 3.2, "c": 1.7}, "frequency_below_which_heat_is_carried_in_100_nm_grains_cm-1": {"50%": 65, "90%": 152}, "percent_of_heat_by_the_lowest_three_branches_in_100_nm_grains": 62, "lattice_thermal_diffusivity_mm2_per_s": 1.9, "isochoric_heat_capacity_MJ_per_m3_K": 2.06, "heat_carriers": {"median_free_path_nm": 30, "median_speed_km_per_s": 2.5, "median_lifetime_ps": 10, "percent_of_heat_capacity_that_carries_half_the_heat": 0.86}, "frequency_below_which_heat_is_carried_cm-1": {"50%": 49, "90%": 135}, "percent_of_heat_by_frequency_cm-1": {"0 to 20": 15, "20 to 40": 25, "40 to 60": 18, "60 to 80": 15, "80 to 100": 9, "100 to 120": 5, "120 to 140": 4, "140 to 160": 3, "160 to 180": 3, "over 180": 3}, "percent_of_heat_by_branch": {"1": 29, "2": 23, "3": 21, "4": 5, "5": 5, "6": 2, "7 to 24": 14}, "modes_that_carry_the_most_heat": [{"branch": 3, "at": "q = (1/15, 0, 0)", "equivalent_wavevectors": 6, "frequency_cm-1": 30, "speed_km_per_s": 5.0, "lifetime_ps": 39, "percent_of_heat": 6.3}, {"branch": 1, "at": "q = (1/15, 0, 0)", "equivalent_wavevectors": 6, "frequency_cm-1": 16, "speed_km_per_s": 2.7, "lifetime_ps": 110, "percent_of_heat": 5.4}, {"branch": 2, "at": "q = (1/15, 0, 0)", "equivalent_wavevectors": 6, "frequency_cm-1": 16, "speed_km_per_s": 2.7, "lifetime_ps": 82, "percent_of_heat": 3.7}, {"branch": 3, "at": "q = (1/15, 0, 1/5)", "equivalent_wavevectors": 6, "frequency_cm-1": 42, "speed_km_per_s": 4.5, "lifetime_ps": 21, "percent_of_heat": 2.7}, {"branch": 1, "at": "q = (0, 1/15, 1/5)", "equivalent_wavevectors": 6, "frequency_cm-1": 19, "speed_km_per_s": 2.1, "lifetime_ps": 81, "percent_of_heat": 2.2}, {"branch": 3, "at": "q = (0, 1/15, 1/5)", "equivalent_wavevectors": 6, "frequency_cm-1": 44, "speed_km_per_s": 4.4, "lifetime_ps": 18, "percent_of_heat": 2.1}, {"branch": 1, "at": "q = (0, 0, 1/5)", "equivalent_wavevectors": 2, "frequency_cm-1": 17, "speed_km_per_s": 2.4, "lifetime_ps": 120, "percent_of_heat": 1.9}, {"branch": 2, "at": "q = (0, 0, 1/5)", "equivalent_wavevectors": 2, "frequency_cm-1": 17, "speed_km_per_s": 2.4, "lifetime_ps": 120, "percent_of_heat": 1.9}], "heat_capacity_weighted_anharmonic_linewidth_percent_of_frequency": 5.1, "cubic_forces_at_classical_thermal_displacements_percent_of_harmonic": 27, "four_phonon_percent_of_heat_carrying_phonons_scattering": 11, "tunnelling_percent_of_conductivity": 7}, "ground_state": {"method": "r²SCAN", "program": "dft", "energy_above_hull_meV_per_atom": 23, "magnetic_order": "none"}, "notes_on_the_results": {"notes": ["The conductivity would be 13% higher without four-phonon scattering, and 2% lower in the relaxation-time approximation.", "Our own correction for the longest sound waves, which phono3py's mesh samples poorly, gives 13% of the conductivity.", "The grains' walls are taken to scatter every phonon. The conductivity in grains includes 0.26 W/(m K) of tunnelling, which was calculated again with the walls' scattering added to the modes' widths. The values by axis within one grain include tunnelling.", "Tunnelling isn't calculated again for the mean values without four-phonon scattering and with one isotope of each element, but is held at 0.29 W/(m K).", "By the fitted force constants, the lowest optical mode at Γ is 55 cm⁻¹, moving the atoms mostly perpendicular to c, with 51% of its kinetic energy on As and 38% on Zn; and the lowest mode of the waves that double the cell, at A, is 32 cm⁻¹, moving the atoms mostly perpendicular to c, with 38% of its kinetic energy on Sr, 29% on As and 28% on Zn. Under 40 cm⁻¹ the fit can be off by tens of cm⁻¹, and can hide a weak instability. A mode can be low because its atoms are heavy, so these shares needn't show which atom is held most loosely.", "At 600 K its phonons are strongly damped. Heat then also shifts their frequencies, which is left out, and can change the value by a third or more.", "A separate calculation of its harmonic spectrum, by frozen waves, found no imaginary mode at its own wavevectors."]}, "run_times": {"this_property": ["Drawing of randomly displaced supercells: 1 s on 4 vCPUs (AMD EPYC).", "r²SCAN single point, 112 runs: from 14 s (24 atoms, 48 k-points) to 46 s (40 atoms, 64 k-points) on 16 vCPUs (AMD EPYC), summing to 42 min.", "r²SCAN DFPT permittivity and Born charges with their ground state (8 atoms, 243 k-points, further k-points of its own for the field's response): 57 s on 16 vCPUs (AMD EPYC).", "phono3py and FourPhonon, phonon Boltzmann transport with three-phonon scattering and randomly sampled four-phonon processes, after a fit of force constants to given forces (8 atoms, 1,125 three-phonon q-points): 5.0 min on 16 vCPUs (AMD EPYC).", "Together these used 13 vCPU-hours."]}}